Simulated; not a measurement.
{"material": "amorphous SiO₂/largely crystalline HfO₂ with an oxide layer of 75% Mo and 25% P", "family": "dipole layers between amorphous silica and largely crystalline hafnia", "design": {"dopant": "Mo", "codopant": "P", "share": 25}, "added_cations_1e14_per_cm2": {"Mo": 5.44, "P": 1.81}, "method": "Learned potentials made this structure. NEP89 quenched the two films, and PET-MAD relaxed them, and then, with every mass set to 25 u, melted the middle of the stack at 5000 K, held it at 3200 K for 4.5 ps, cooled it to 1400 K in 9 ps and then to 100 K, and relaxed it. r²SCAN at 500 eV (PAW, Γ point, dipole correction) then relaxed it for up to 12 steps, towards 0.12 eV/Å. Atoms tagged 0 stayed where the potentials put them, and those tagged 2 moved as one body. The undoped stacks' and crystalline oxides' values were calculated beforehand in the DFT code, with the same PAW files. A threshold shift is the vacuum step of a blank, which is the same stack with a layer of HfO₂, less this stack's. In trials with P alone, no chain of bonds joined the silica to the hafnia in 3 of 16 cells. The shift of such a cell is that of two separate faces with the oxide between them, and not of a bonded gate stack.", "check_against_measurements": "This method missed its check: for six elements, differences between mean shifts were 0.32 V off, where 0.25 was allowed and predicting no change gives 0.44. That supports a large change's direction, and not its size. The other quantities are unchecked. No measured shift was compared for Mo. No measured shift was compared for P.", "limits": "There is no silicon channel, gate metal or fixed charge, and the layer was put at the interface by hand. The potentials have no explicit long-range electrostatics. PET-MAD's energies favour large dipoles more than r²SCAN's do, so it probably exaggerates differences between layers. The slab's free faces can set its gap. The melt's height is fixed by an assumed volume for each oxide, which the added thickness mostly repeats.", "note": "This is one small glass. Its step scatters from glass to glass by 0.6 to 1.2 V, depending on the layer, so only the mean of many is a prediction. A state's shares are as the DFT code divides it among the atoms, and another division would give other shares.", "zero_of_the_shifts": "The blank only adds HfO₂ to HfO₂, which should shift nothing, yet its vacuum step lies 0.26 ± 0.05 V from that of the stack with no layer, for an unknown cause. So the zero of these shifts is unsure by about that much, and those from the blank were mostly more negative than the measured ones. This layer's mean shift is negative from the blank and positive from the stack with no layer, so the calculation doesn't show which way it moves a threshold.", "r2SCAN": {"vacuum_step_hafnia_less_silica_eV": -1.452, "slab_gap_eV": 1.504, "highest_filled_state_shares": {"O": 0.94, "Si": 0.0, "Hf": 0.01, "Mo": 0.0, "P": 0.05}, "lowest_empty_state_shares": {"O": 0.37, "Si": 0.0, "Hf": 0.04, "Mo": 0.59, "P": 0.0}, "threshold_shift_V": 0.307, "largest_force_left_eV_per_angstrom": 0.494, "dopants": {"Mo": {"effective_coordination_number": 3.93, "oxygen_bond_angstrom": 1.797, "share_of_its_oxygens_on_Si": 0.07, "share_of_its_oxygens_on_Hf": 0.56}, "P": {"effective_coordination_number": 3.87, "oxygen_bond_angstrom": 1.539, "share_of_its_oxygens_on_Si": 0.0, "share_of_its_oxygens_on_Hf": 0.5}}, "Si_O_Si_bridges": 46, "oxygens_on_one_Si": 4, "O_O_bonds": 0}, "structure_from_the_learned_potentials": {"cell_angstrom": [10.5, 10.5, 31.0], "elements": "O O O O O O O O O Si O O Si Si O Si Si Si O O O O O O O Si O O O O O Si O O O O O O O O O O Si Si Si O Si O O O Si O O O Si Si O O Si Si Si O Si O Si Si O O Si O Si Si O Hf O O Hf Hf Hf O O Hf Hf O O O O Hf O O O O Hf Hf Hf Hf Hf O O O O Hf Hf O O O Hf O Hf O O O Hf Hf O O Hf O O Hf O Hf O O O Hf Hf O O O O O O Hf O O O O O O O O O O O O O O O Mo O O O O O O Mo O O Mo O O P O Mo Mo P Mo O O O O O O O", "tags": "0110111011010100010100100010011100100001110011011111110100010000010011112111221212211112112211111122211222221222112122222212122111112212221211111111111111111111111111111111111", "positions_angstrom": [[2.528, 2.356, 7.91], [2.763, 7.938, 11.189], [9.614, 0.553, 10.798], [9.384, 2.866, 5.638], [2.767, 2.511, 12.403], [0.815, 4.291, 11.722], [9.674, 10.015, 13.328], [5.701, 1.542, 8.296], [4.218, 1.945, 10.36], [1.621, 7.819, 10.064], [9.777, 0.232, 5.907], [0.68, 6.664, 10.65], [1.121, 2.605, 8.684], [9.572, 0.841, 12.428], [4.651, 5.591, 5.368], [5.046, 5.304, 8.522], [5.757, 1.38, 6.683], [9.888, 9.724, 9.92], [10.267, 6.33, 7.723], [8.134, 1.564, 12.757], [6.161, 8.542, 8.025], [0.676, 4.146, 8.528], [4.924, 8.383, 12.516], [8.3, 8.687, 6.356], [2.06, 7.514, 8.508], [2.782, 2.344, 6.292], [3.357, 10.477, 11.949], [6.246, 7.569, 5.582], [6.214, 5.723, 7.49], [9.018, 8.591, 10.672], [0.929, 9.281, 10.022], [10.306, 5.45, 11.223], [2.756, 3.814, 5.604], [6.211, 10.37, 6.208], [6.824, 2.143, 10.569], [10.495, 1.789, 7.843], [9.468, 9.701, 8.362], [2.093, 6.323, 6.199], [4.251, 1.66, 6.07], [4.616, 9.219, 9.997], [1.276, 2.2, 10.227], [6.691, 7.692, 10.448], [6.706, 8.83, 6.528], [8.045, 3.649, 6.224], [3.89, 9.05, 11.442], [1.792, 7.222, 16.852], [3.29, 5.213, 6.186], [7.642, 8.033, 12.819], [0.257, 1.904, 12.683], [4.702, 6.642, 9.347], [3.927, 1.503, 11.888], [5.515, 4.042, 9.388], [6.923, 10.157, 11.454], [9.312, 5.826, 12.412], [1.117, 7.121, 7.237], [6.815, 1.227, 11.903], [1.428, 1.684, 5.643], [7.371, 4.934, 5.396], [9.78, 4.975, 8.489], [1.281, 2.743, 11.767], [6.162, 5.963, 5.885], [6.855, 2.518, 6.247], [9.676, 9.382, 6.791], [8.59, 4.231, 7.664], [10.389, 1.69, 6.211], [5.531, 8.029, 9.393], [3.717, 4.89, 7.716], [0.492, 8.458, 6.546], [7.569, 8.689, 11.343], [9.288, 5.073, 10.01], [5.557, 2.442, 9.614], [8.308, 6.61, 13.356], [3.498, 9.162, 25.632], [10.242, 4.609, 20.04], [1.804, 0.125, 20.182], [0.04, 2.816, 21.409], [1.75, 2.762, 25.202], [1.75, 8.011, 25.2], [6.942, 4.443, 20.307], [7.001, 6.722, 25.568], [3.572, 0.369, 21.964], [3.499, 5.347, 24.102], [5.25, 8.01, 25.2], [9.582, 7.994, 16.892], [8.782, 8.577, 20.044], [0.062, 8.178, 21.867], [8.625, 3.22, 20.062], [0.003, 0.097, 24.101], [5.202, 5.698, 20.025], [3.533, 9.287, 18.15], [10.497, 3.912, 25.626], [5.248, 9.477, 23.812], [1.84, 1.665, 21.488], [5.277, 1.729, 21.544], [5.213, 7.036, 21.513], [9.348, 9.043, 15.068], [3.605, 4.311, 20.261], [6.982, 8.144, 21.782], [0.0, 6.723, 25.568], [3.501, 1.472, 25.574], [1.75, 4.226, 23.81], [6.963, 9.586, 20.222], [3.668, 9.654, 20.184], [8.752, 9.481, 23.808], [1.752, 1.5, 23.62], [8.753, 6.752, 23.614], [8.75, 2.76, 25.195], [0.0, 9.164, 25.626], [0.027, 9.553, 20.371], [6.997, 3.911, 25.621], [5.246, 1.498, 23.614], [7.001, 1.471, 25.565], [8.734, 7.128, 21.568], [1.695, 6.826, 21.482], [5.25, 6.749, 23.617], [8.58, 5.773, 20.09], [5.248, 2.761, 25.195], [8.749, 4.229, 23.807], [8.755, 1.501, 23.612], [10.499, 5.346, 24.1], [1.752, 6.748, 23.617], [7.0, 0.094, 24.099], [2.361, 2.642, 19.448], [3.5, 3.914, 25.628], [3.522, 5.629, 21.965], [6.999, 5.346, 24.1], [3.5, 0.096, 24.106], [7.069, 0.367, 21.911], [5.519, 10.274, 16.378], [10.427, 1.376, 17.124], [10.434, 0.422, 21.978], [5.259, 0.421, 20.028], [1.752, 9.475, 23.808], [8.751, 8.013, 25.196], [5.333, 8.42, 19.989], [3.499, 6.721, 25.572], [10.5, 1.472, 25.572], [5.247, 4.227, 23.806], [3.332, 8.116, 21.466], [7.0, 9.162, 25.625], [7.209, 2.804, 21.866], [3.441, 2.88, 21.746], [6.905, 5.6, 21.992], [9.096, 7.121, 14.625], [8.832, 0.674, 20.097], [10.421, 5.621, 21.922], [6.826, 4.748, 18.214], [2.183, 0.753, 17.21], [7.913, 10.13, 15.838], [5.45, 7.035, 13.696], [10.462, 5.865, 18.38], [3.893, 4.457, 18.149], [5.37, 3.164, 20.151], [0.617, 9.867, 15.7], [0.429, 9.648, 18.175], [1.993, 3.534, 16.544], [1.462, 2.558, 17.787], [1.75, 5.21, 20.186], [5.38, 1.493, 12.65], [8.798, 1.866, 21.412], [5.422, 4.838, 15.836], [4.983, 7.127, 17.424], [0.788, 0.103, 17.011], [0.068, 3.407, 18.428], [5.305, 5.28, 17.452], [4.453, 8.794, 16.711], [6.984, 0.186, 16.974], [0.467, 7.461, 17.866], [7.045, 1.622, 17.224], [3.357, 8.818, 15.452], [1.193, 7.892, 19.691], [7.132, 9.73, 18.175], [4.05, 6.143, 13.857], [5.798, 7.881, 15.165], [6.875, 5.805, 13.495]]}, "structure_after_r2SCAN": {"cell_angstrom": [10.5, 10.5, 31.0], "elements": "O O O O O O O O O Si O O Si Si O Si Si Si O O O O O O O Si O O O O O Si O O O O O O O O O O Si Si Si O Si O O O Si O O O Si Si O O Si Si Si O Si O Si Si O O Si O Si Si O Hf O O Hf Hf Hf O O Hf Hf O O O O Hf O O O O Hf Hf Hf Hf Hf O O O O Hf Hf O O O Hf O Hf O O O Hf Hf O O Hf O O Hf O Hf O O O Hf Hf O O O O O O Hf O O O O O O O O O O O O O O O Mo O O O O O O Mo O O Mo O O P O Mo Mo P Mo O O O O O O O", "tags": "0110111011010100010100100010011100100001110011011111110100010000010011112111221212211112112211111122211222221222112122222212122111112212221211111111111111111111111111111111111", "positions_angstrom": [[2.528, 2.356, 7.91], [2.763, 7.959, 11.198], [9.656, 0.563, 10.837], [9.384, 2.866, 5.638], [2.779, 2.528, 12.393], [0.855, 4.383, 11.712], [9.93, 10.153, 13.441], [5.701, 1.542, 8.296], [4.241, 1.941, 10.371], [1.634, 7.858, 10.058], [9.777, 0.232, 5.907], [0.654, 6.741, 10.636], [1.121, 2.605, 8.684], [9.634, 0.898, 12.458], [4.651, 5.591, 5.368], [5.046, 5.304, 8.522], [5.757, 1.38, 6.683], [9.91, 9.749, 9.923], [10.267, 6.33, 7.723], [8.146, 1.495, 12.789], [6.161, 8.542, 8.025], [0.676, 4.146, 8.528], [4.926, 8.337, 12.566], [8.3, 8.687, 6.356], [2.06, 7.514, 8.508], [2.782, 2.344, 6.292], [3.393, 10.47, 11.977], [6.246, 7.569, 5.582], [6.214, 5.723, 7.49], [9.05, 8.624, 10.698], [0.958, 9.328, 9.995], [10.306, 5.533, 11.255], [2.756, 3.814, 5.604], [6.211, 10.37, 6.208], [6.85, 2.146, 10.576], [10.495, 1.789, 7.843], [9.468, 9.701, 8.362], [2.093, 6.323, 6.199], [4.251, 1.66, 6.07], [4.65, 9.199, 10.039], [1.282, 2.238, 10.236], [6.735, 7.688, 10.442], [6.706, 8.83, 6.528], [8.045, 3.649, 6.224], [3.925, 9.028, 11.486], [2.908, 7.411, 17.761], [3.29, 5.213, 6.186], [7.67, 8.101, 12.835], [0.23, 2.053, 12.67], [4.721, 6.636, 9.362], [3.94, 1.503, 11.896], [5.519, 4.036, 9.382], [6.916, 10.16, 11.426], [9.383, 5.977, 12.5], [1.117, 7.121, 7.237], [6.83, 1.22, 11.905], [1.428, 1.684, 5.643], [7.371, 4.934, 5.396], [9.78, 4.975, 8.489], [1.302, 2.826, 11.757], [6.162, 5.963, 5.885], [6.855, 2.518, 6.247], [9.676, 9.382, 6.791], [8.59, 4.231, 7.664], [10.389, 1.69, 6.211], [5.556, 8.021, 9.405], [3.717, 4.89, 7.716], [0.492, 8.458, 6.546], [7.587, 8.701, 11.341], [9.309, 5.103, 10.033], [5.577, 2.438, 9.619], [8.486, 6.832, 13.52], [4.015, 9.749, 26.054], [10.777, 5.159, 20.447], [2.283, 0.721, 20.559], [0.56, 3.381, 21.821], [2.266, 3.348, 25.624], [2.267, 8.597, 25.622], [7.478, 4.962, 20.736], [7.518, 7.308, 25.99], [4.053, 0.916, 22.375], [4.015, 5.933, 24.524], [5.766, 8.596, 25.622], [11.063, 8.232, 16.625], [9.292, 9.118, 20.468], [0.598, 8.731, 22.232], [9.186, 3.742, 20.45], [0.52, 0.683, 24.523], [5.741, 6.224, 20.462], [4.08, 9.82, 18.548], [11.014, 4.499, 26.048], [5.765, 10.063, 24.234], [2.344, 2.225, 21.902], [5.783, 2.256, 21.952], [5.739, 7.582, 21.937], [9.889, 9.323, 15.251], [4.126, 4.866, 20.699], [7.5, 8.703, 22.194], [0.517, 7.309, 25.99], [4.018, 2.059, 25.996], [2.267, 4.812, 24.232], [7.453, 10.118, 20.627], [4.119, 10.148, 20.605], [9.268, 10.067, 24.23], [2.268, 2.086, 24.042], [9.27, 7.338, 24.036], [9.266, 3.346, 25.617], [0.517, 9.75, 26.048], [0.538, 10.096, 20.758], [7.513, 4.497, 26.043], [5.763, 2.084, 24.036], [7.517, 2.057, 25.987], [9.249, 7.67, 21.972], [2.243, 7.404, 21.898], [5.766, 7.335, 24.039], [9.099, 6.292, 20.511], [5.764, 3.347, 25.617], [9.266, 4.816, 24.229], [9.272, 2.087, 24.034], [11.016, 5.932, 24.522], [2.269, 7.334, 24.039], [7.516, 0.681, 24.521], [2.842, 3.203, 19.89], [4.016, 4.5, 26.05], [4.045, 6.187, 22.391], [7.515, 5.932, 24.522], [4.016, 0.682, 24.528], [7.602, 0.938, 22.317], [6.007, 10.486, 16.666], [10.787, 1.959, 17.948], [10.919, 0.99, 22.374], [5.733, 0.929, 20.463], [2.269, 10.061, 24.23], [9.268, 8.599, 25.618], [5.815, 8.945, 20.416], [4.016, 7.308, 25.994], [11.017, 2.058, 25.994], [5.764, 4.814, 24.228], [3.88, 8.679, 21.98], [7.517, 9.748, 26.047], [7.732, 3.35, 22.258], [3.949, 3.433, 22.171], [7.442, 6.159, 22.416], [9.33, 7.491, 14.69], [9.309, 1.213, 20.5], [10.947, 6.194, 22.333], [7.34, 5.194, 18.641], [2.49, 1.256, 17.581], [8.386, 10.055, 16.233], [5.608, 7.21, 13.912], [10.961, 6.723, 18.923], [4.402, 4.967, 18.61], [5.882, 3.694, 20.584], [0.703, 10.782, 16.037], [0.787, 10.052, 18.47], [2.648, 3.888, 16.916], [1.974, 3.112, 18.227], [2.28, 5.795, 20.606], [5.399, 1.505, 12.653], [9.317, 2.398, 21.815], [5.887, 5.154, 16.296], [5.614, 7.588, 17.731], [1.046, 0.712, 17.441], [0.686, 4.249, 18.678], [5.824, 5.726, 17.866], [4.796, 9.152, 17.06], [7.486, 0.394, 17.221], [1.386, 7.999, 18.211], [7.65, 1.844, 17.174], [3.546, 9.262, 15.943], [1.961, 8.612, 20.116], [7.596, 10.188, 18.583], [4.297, 6.231, 14.241], [5.844, 8.238, 15.269], [7.102, 6.037, 13.912]]}, "run_times": ["melt and quench of 2 cells with the learned potential PET-MAD, 64 runs (175 atoms): 2,249 to 5,786 s each on 4 vCPUs (AMD EPYC, Intel Xeon).", "r²SCAN relaxation, 127 runs (175 atoms): 171 to 1,363 s each on 16 vCPUs (AMD EPYC, Intel Xeon).", "HSE06 single point, 3 runs (175 atoms): 626 to 751 s each on 16 vCPUs (AMD EPYC).", "r²SCAN relaxation (175 atoms): 1,046 s on 16 vCPUs (Intel Xeon)."]}